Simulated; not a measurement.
{"formula": "SrAu6Al3", "space_group": "P1", "property": "Mössbauer parameters", "of": {"nucleus": "197Au"}, "method": {"name": "r²SCAN", "program": "dft", "known_error": "Those of linear gold(I) were 11 to 38% too small, and those of square-planar gold(III) up to 1.9 mm/s off, most of all where the measured one is near zero."}, "notes": ["Spin–orbit coupling is left out, which can move the gradients at and beside Au. In our tests it moved some heavy elements' by next to nothing, and Bi's in Bi₂Se₃ by over half.", "Where the asymmetry is near 1, the signs and Vzz's axis say little.", "The line was fitted to shifts from −1.47 to +2.45 mm/s, so one outside that range may be further off."], "values": {"sites": {"Au1": {"isomer_shift_mm_per_s": null, "quadrupole_splitting_mm_per_s": 1.36, "Vzz_1e21_V_per_m2": 11.2, "asymmetry": 0.94, "Vzz_axis": "at 51° to its shortest bond (to Al)"}, "Au2": {"isomer_shift_mm_per_s": null, "quadrupole_splitting_mm_per_s": -2.54, "Vzz_1e21_V_per_m2": -22.5, "asymmetry": 0.63, "Vzz_axis": "at 30° to its shortest bond (to Al)"}, "Au3": {"isomer_shift_mm_per_s": null, "quadrupole_splitting_mm_per_s": -2.76, "Vzz_1e21_V_per_m2": -24.6, "asymmetry": 0.59, "Vzz_axis": "at 34° to its shortest bond (to Al)"}, "Au4": {"isomer_shift_mm_per_s": null, "quadrupole_splitting_mm_per_s": -1.77, "Vzz_1e21_V_per_m2": -16.4, "asymmetry": 0.29, "Vzz_axis": "at 50° to its shortest bond (to Al)"}, "Au5": {"isomer_shift_mm_per_s": null, "quadrupole_splitting_mm_per_s": 2.46, "Vzz_1e21_V_per_m2": 21.5, "asymmetry": 0.7, "Vzz_axis": "at 82° to its shortest bond (to Al)"}, "Au6": {"isomer_shift_mm_per_s": null, "quadrupole_splitting_mm_per_s": 4.53, "Vzz_1e21_V_per_m2": 42.1, "asymmetry": 0.29, "Vzz_axis": "at 76° to its shortest bond (to Al)"}}}, "structure": {"cell": {"a": 6.078, "b": 6.161, "c": 6.179, "alpha": 70.83, "beta": 74.22, "gamma": 70.31}, "sites": [["Sr", "1a", 0, 0, 0], ["Au", "1a", 0.467, 0.2589, 0.8136], ["Au", "1a", 0.4762, 0.9765, 0.2821], ["Au", "1a", 0.522, 0.5679, 0.0687], ["Au", "1a", 0.7819, 0.5231, 0.4574], ["Au", "1a", 0.9801, 0.5579, 0.8244], ["Au", "1a", 0.9868, 0.0359, 0.4969], ["Al", "1a", 0.1744, 0.3841, 0.1918], ["Al", "1a", 0.3056, 0.6102, 0.4741], ["Al", "1a", 0.6108, 0.8867, 0.6687]], "relaxed_in": "r²SCAN", "starting_structure": "a calculated one from the Alexandria database"}, "ground_state": {"method": "r²SCAN", "program": "dft", "energy_above_hull_meV_per_atom": 74, "magnetic_order": "none"}, "notes_on_the_results": {"notes": ["The parameters are for atoms at rest. Velocities are for the γ ray of 77.3 keV. The splitting has the sign of eQVzz, for the ground level's tabulated quadrupole moment Q of +547 mb (Stone, IAEA, INDC(NDS)-0833, 2021). A site's number counts its element's sites in the structure's order.", "At Au1 the isomer shift comes out as +3.54 mm/s.", "At Au2 the isomer shift comes out as +4.08 mm/s.", "At Au3 the isomer shift comes out as +3.99 mm/s.", "At Au4 the isomer shift comes out as +2.69 mm/s.", "At Au5 the isomer shift comes out as +4.54 mm/s.", "At Au6 the isomer shift comes out as +4.83 mm/s.", "By Löwdin's projections in the DFT code, Au2's d orbitals hold 9.65 electrons, and dxy + dx²−y² − (dxz + dyz)/2 − dz² is +0.05, with z along the axis of Vzz; Au3's d orbitals hold 9.66 electrons, and dxy + dx²−y² − (dxz + dyz)/2 − dz² is +0.08, with z along the axis of Vzz; Au6's d orbitals hold 9.66 electrons, and dxy + dx²−y² − (dxz + dyz)/2 − dz² is −0.06, with z along the axis of Vzz. These counts move charge from anions to cations, so they compare only between sites with like neighbours, and to about 0.03 electron. A positive imbalance makes Vzz more positive, but uneven p orbitals, which aren't counted, often outweigh it.", "The isomer shift is against a source in Pt, from the density at the nucleus by a straight line that is fitted to the measured shifts of 12 sites. It misses those by nearly a fifth of their range, so the shift isn't given as a value."]}, "run_times": {"this_property": ["r²SCAN single point with electric field gradients (10 atoms, 2,112 k-points): 1.7 min on 16 vCPUs (Intel Xeon).", "r²SCAN single point with electric field gradients on a coarser k-mesh as a check (10 atoms, 972 k-points): 1.7 min on 16 vCPUs (Intel Xeon).", "r²SCAN single point (10 atoms, 441 k-points): 46 s on 16 vCPUs (AMD EPYC).", "Together these used 67 vCPU-minutes."]}}